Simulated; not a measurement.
{"formula": "Li2SrTiS4", "space_group": "I-42m", "property": "relaxed structure and formation energy", "method": {"name": "r²SCAN", "program": "dft", "known_error": "On compounds other than oxides and halides in our tests, it missed measured formation enthalpies by 0.06 eV per atom and volumes by 1.6% on average. Its competing phases and elements may have used any of our builds. Put on one zero, their energies agreed within 0.13 meV per atom in nine of ten, but about one magnetic run in fifty ended in another state."}, "notes": ["A learned potential took the relaxation's first steps, and DFT finished it. No distortion of lower symmetry was looked for, except any that an order of spins or orbitals brings, so the crystal may be unstable against one.", "The hull is built from a list of measured and predicted phases of these elements, in the same method. Most of those were relaxed by a learned potential and then loosely by DFT, which in a few left the potential's cell as it was.", "In our tests the cohesive energies of 22 transition metals missed by 0.4 eV per atom on average, and a compound carries its elements' errors in proportion.", "Our list of phases has no other structure of this formula, so none was compared.", "The gap in r²SCAN is typically 20 to 30% too narrow, by our tests."], "structure": {"cell": {"a": 6.612, "c": 7.897}, "sites": [["Li", "4d", 0, 0.5, 0.25], ["Sr", "2a", 0, 0, 0], ["Ti", "2b", 0, 0, 0.5], ["S", "8i", 0.1995, 0.1995, 0.337]], "relaxed_in": "r²SCAN", "before_relaxation": {"source": "a calculated one from the Alexandria database", "space_group": "I-42m", "cell": {"a": 6.635, "c": 7.935}, "sites": [["Li", "4d", 0, 0.5, 0.25], ["Sr", "2a", 0, 0, 0], ["Ti", "2b", 0, 0, 0.5], ["S", "8i", 0.1996, 0.1996, 0.3368]]}}, "values": {"formation_energy_eV_per_atom": -1.742, "energy_above_hull_meV_per_atom": 38, "cohesive_energy_eV_per_atom": 4.42, "band_gap_eV": 2.18, "gap_is_direct": true, "least_direct_gap_eV": 2.18, "density_g_per_cm3": 2.67, "volume_Å3_per_atom": 21.57, "magnetic_order": "none", "dimensions_of_bonding": 3, "is_polar": false, "nearest_neighbours_Å": {"Ti–S": 2.27, "Li–S": 2.48, "Sr–S": 3.09}, "neighbours": {"Li": "4 S at 2.48 Å [LiS₄, with angles of 94 and 148°]", "Sr": "8 S (4 at 3.09 and 4 at 3.25 Å) [SrS₈ triangular dodecahedron]", "Ti": "4 S at 2.27 Å [TiS₄ tetrahedron]", "S": "1 Ti at 2.27 Å, 2 Li at 2.48 Å and 2 Sr at 3.09 and 3.25 Å"}, "shortest_distances_of_other_pairs_Å": {"Li–Sr": 3.85, "Li–Ti": 3.85, "Li–Li": 3.95, "Sr–Ti": 3.95}, "lowest_mixture_of_other_formulas": [{"formula": "Li2TiS3", "space_group": "C2/m", "share_of_atoms": 0.75, "formation_energy_eV_per_atom": -1.552, "structure_is_from": "Alexandria"}, {"formula": "SrS", "space_group": "Fm-3m", "share_of_atoms": 0.25, "formation_energy_eV_per_atom": -2.464, "structure_is_from": "the Materials Project"}], "energy_above_that_mixture_meV_per_atom": 38}, "notes_on_the_results": {"notes": ["Through its 4 S, Li shares edges with 4 Sr, and corners with 4 Li (Li–S–Li 141°) and 4 Ti. Through its 8 S, Sr shares edges with 8 Li and 2 Ti, and corners with 8 Sr and 4 Ti. Through its 4 S, Ti shares edges with 2 Sr, and corners with 8 Li and 4 Sr.", "The formation energy is relative to bcc Li, fcc Sr (ferromagnetic in r²SCAN, unlike the real metal; the moments lower that metal by about 8 meV per Sr atom), ω-Ti (lower in r²SCAN than its usual form) and orthorhombic S₈.", "No moments survive from a start with parallel spins.", "The band gap is direct, at the zone-boundary point k = (0, 0, 1). Here k is in the reciprocal axes of the conventional cell."]}, "run_times": {"relaxation_and_ground_state": ["The learned potential PET-MAD, first guess at the structure, which DFT may not use (8 atoms): 18 s on 4 vCPUs (AMD EPYC).", "r²SCAN single point, 2 runs (8 atoms): 10 s (75 k-points, spin-polarised) and 10 s (6×6×6 k-mesh) on 4 vCPUs (Intel Xeon).", "r²SCAN relaxation (8 atoms, 75 k-points, 6 steps): 9 s on 4 vCPUs (Intel Xeon).", "r²SCAN single point with band energies, 2 runs (8 atoms, 75 k-points): 8 s (bands at 11 k-points) and 12 s (bands at 59 k-points) on 4 vCPUs (Intel Xeon).", "Together these used 4.5 vCPU-minutes."]}}